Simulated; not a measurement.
{"formula": "YAuAl3", "space_group": "Pnma", "property": "Mössbauer parameters", "of": {"nucleus": "197Au"}, "method": {"name": "r²SCAN", "program": "dft", "known_error": "Those of linear gold(I) were 11 to 38% too small, and those of square-planar gold(III) up to 1.9 mm/s off, most of all where the measured one is near zero."}, "notes": ["Spin–orbit coupling is left out, which can move the gradients at and beside Au. In our tests it moved some heavy elements' by next to nothing, and Bi's in Bi₂Se₃ by over half.", "The line was fitted to shifts from −1.47 to +2.45 mm/s, so one outside that range may be further off."], "structure": {"cell": {"a": 8.399, "b": 4.2, "c": 10.956}, "sites": [["Y", "4c", 0.1811, 0.25, 0.006], ["Au", "4c", 0.104, 0.25, 0.3622], ["Al", "4c", 0.0731, 0.25, 0.5968], ["Al", "4c", 0.3685, 0.25, 0.7093], ["Al", "4c", 0.393, 0.25, 0.3005]], "relaxed_in": "r²SCAN", "starting_structure": "a calculated one from the Alexandria database"}, "values": {"sites": {"Au": {"isomer_shift_mm_per_s": null, "quadrupole_splitting_mm_per_s": 0.88, "Vzz_1e21_V_per_m2": 8.26, "asymmetry": 0.03, "Vzz_axis": "at 82° to its shortest bond (to Al)"}}}, "ground_state": {"method": "r²SCAN", "program": "dft", "energy_above_hull_meV_per_atom": 98, "magnetic_order": "none"}, "notes_on_the_results": {"notes": ["The parameters are for atoms at rest. Velocities are for the γ ray of 77.3 keV. The splitting has the sign of eQVzz, for the ground level's tabulated quadrupole moment Q of +547 mb (Stone, IAEA, INDC(NDS)-0833, 2021).", "At Au the isomer shift comes out as +4.87 mm/s.", "By Löwdin's projections in the DFT code, Au's d orbitals hold 9.50 electrons, and dxy + dx²−y² − (dxz + dyz)/2 − dz² is 0.00, with z along the axis of Vzz. These counts move charge from anions to cations, so they compare only between sites with like neighbours, and to about 0.03 electron. A positive imbalance makes Vzz more positive, but uneven p orbitals, which aren't counted, often outweigh it.", "The isomer shift is against a source in Pt, from the density at the nucleus by a straight line that is fitted to the measured shifts of 12 sites. It misses those by nearly a fifth of their range, so the shift isn't given as a value.", "The remaining notes are on the crystal's structure and ground state.", "The crystal lies 98 meV per atom above another structure of this formula, one built by analogy with a form of CeAuAl₃, in space group I4mm."]}, "run_times": {"this_property": ["r²SCAN single point with electric field gradients (20 atoms, 520 k-points): 2.6 min on 4 vCPUs (Intel Xeon).", "r²SCAN single point with electric field gradients on a coarser k-mesh as a check (20 atoms, 240 k-points): 2.4 min on 4 vCPUs (Intel Xeon).", "r²SCAN single point (20 atoms, 240 k-points): 19 s on 16 vCPUs (Intel Xeon).", "Together these used 25 vCPU-minutes."]}}